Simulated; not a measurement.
{"formula": "CaGa2P2", "space_group": "P6_3/mmc", "property": "doping limits", "method": {"name": "r²SCAN supercells of the charged native defects, at one k-point, corrected for their size, and set against HSE06's band edges", "program": "VASP 6.6.1, with our DFT code for the band edges and the permittivity, and pydefect 0.10.1 for the correction", "known_error": "Where two crystals' limits differed by 0.75 eV or more, the one with the lower value had reached the higher measured carrier density in 26 of 26 p-type pairs, mostly against three oxides, and 36 of 47 n-type ones, and in wide gaps the limits can be too hopeful by 0.7 eV or more."}, "notes": ["The limits are from vacancies of Ca, Ga and P; the vacancy of a whole Ga₂ group; interstitial Ca, Ga and P; the antisites Ca on Ga, Ca on P, Ga on Ca, Ga on P, P on Ca and P on Ga. Net charges are in brackets, with any spin. The elements' usual charges are no guide here, so each is taken with its electrons paired at growing charges of both signs, up to one that is too great for it, and beyond 4 only as far as its ions' full charges lead. One that involves only Ca keeps its usual charge, though. Unpaired electrons are tried where one of those states has a level for them. A listed state needn't be the defect's stable one anywhere in the gap, and at a high charge may include carriers that the host traps beside it. A defect that rebuilds its bonds in a way that wasn't calculated may cost less, which would make a limit too hopeful. No group was calculated as an interstitial. The supercell has 70 atoms, and its images lie 10.2 Å apart. There, at one mean-value k-point, away from Γ, VASP relaxed 117 defect structures with PBEsol, and then, with r²SCAN, each defect's best at each charge that it held. A relaxation stops, often at its first step in the second functional, once it is predicted to gain under 4 meV more in the first or 8 meV in the second, and that gain is counted. One that runs out of steps may have up to 50 meV left. The size correction (after Kumagai and Oba) uses a static permittivity of 15.1 to 18.1 by axis.", "A limit is the Fermi level at which the first of these native defects costs nothing, and says nothing of whether a dopant dissolves or is shallow."], "caution": "The crystal's structure or ground state is in some doubt; see the notes after the results.", "values": {"host_band_gap_eV": 0.76, "p_type_limit_above_valence_band_eV": -1.21, "n_type_limit_below_conduction_band_eV": 0.24, "growth_for_these_limits": "the best for each doping"}, "structure": {"cell": {"a": 3.84, "c": 16.398}, "sites": [["Ca", "2a", 0, 0, 0], ["Ga", "4f", "1/3", "2/3", 0.1754], ["P", "4f", "1/3", "2/3", 0.6155]], "relaxed_in": "r²SCAN", "starting_structure": "a calculated one from the Materials Project"}, "ground_state": {"method": "r²SCAN", "program": "our DFT code", "energy_above_hull_meV_per_atom": 0, "magnetic_order": "none"}, "notes_on_the_results": {"notes": ["Aligned by the mean electrostatic potential, HSE06's valence-band top lies 0.16 eV below r²SCAN's, and its conduction-band bottom 0.15 eV above r²SCAN's, whose gap is 0.45 eV with the supercell's settings. The chemical potentials are bounded by the crystal's competing phases, calculated in our DFT code with r²SCAN at 0 K. Any lower form of its own formula is ignored.", "p-type limit: −1.21 eV, counted from the valence-band top into the gap, and so inside the band. Only with the Fermi level there would interstitial Ca (2+) cost nothing. This is in the growth that favours p-type doping most, with chemical potentials, counted from the elements at 0 K, of −1.97 eV for Ca, −0.04 eV for Ga and −1.02 eV for P, in equilibrium with solid CaGa₄ from the Materials Project and solid GaP from the Materials Project.", "In that growth, with the Fermi level at the valence-band top, the formation energies, in the order in which the donors would pin it, are 2.43 eV for interstitial Ca (2+), 5.42 eV for interstitial Ga (3+), 5.58 eV for Ca on P (3+), 3.72 eV for P on Ga (2+), 6.82 eV for interstitial P (3+), 2.37 eV for interstitial Ga (+), 2.40 eV for Ca on Ga (+), 4.82 eV for Ca on P (2+, spin 1/2), 2.49 eV for the P vacancy (+), 5.00 eV for interstitial Ga (2+, spin 1/2), 2.88 eV for interstitial Ca (+, spin 1/2), 5.86 eV for interstitial P (2+, spin 1/2), 3.54 eV for P on Ga (+, spin 1/2), 4.31 eV for Ca on P (+), 4.41 eV for interstitial P (+) and 4.42 eV for P on Ca (+). Where a defect costs more at a greater charge, by these energies it never takes that charge with the Fermi level in the gap. Interstitial Ca (2+) has 6 Ga at 2.76 Å and 6 P at 3.07 Å.", "n-type limit: 0.24 eV, counted from the conduction-band bottom into the gap. With the Fermi level there, the Ca vacancy (2−) costs nothing. By HSE06's edges that is too near the edge to tell whether n-type doping is hindered. This is in the growth that favours n-type doping most, with chemical potentials, counted from the elements at 0 K, of −1.66 eV for Ca, −0.11 eV for Ga and −1.09 eV for P, in equilibrium with solid CaGa₄ from the Materials Project and solid Ca₃GaP₃ (structure by analogy). The limit depends on how stable solid Ca₃GaP₃ really is, for which only a predicted structure was used.", "In that growth, with the Fermi level at the conduction-band bottom, the formation energies, in the order in which the acceptors would pin it, are −0.49 eV for the Ca vacancy (2−), −0.06 eV for Ga on P (2−), 0.27 eV for the Ga vacancy (3−), 0.45 eV for the Ga₂ vacancy (4−), 0.36 eV for Ga on P (−, spin 1/2), 1.26 eV for the P vacancy (3−), 0.88 eV for the Ga vacancy (2−, spin 1/2), 1.35 eV for the P vacancy (2−, spin 1/2), 3.91 eV for P on Ca (5−), 2.35 eV for P on Ca (3−), 0.81 eV for Ga on Ca (−), 1.01 eV for Ca on Ga (−), 2.64 eV for P on Ca (2−, spin 1/2), 3.04 eV for P on Ga (2−), 1.61 eV for the P vacancy (−), 1.62 eV for the Ga vacancy (−), 3.26 eV for Ca on P (2−, spin 1/2), 5.26 eV for interstitial P (3−), 2.98 eV for P on Ga (−, spin 1/2), 3.29 eV for interstitial P (−), 3.30 eV for Ca on P (−) and 3.37 eV for P on Ca (−). Where a defect costs more at a greater charge, by these energies it never takes that charge with the Fermi level in the gap. Around the Ca vacancy (2−), its 6 nearest P (at first 2.92 Å away) move by under 0.05 Å on average.", "The Ga vacancy (+), the P vacancy (3+), the P vacancy (2+), the Ga₂ vacancy (2+), the Ga₂ vacancy (+), Ca on Ga (3+), Ca on Ga (2+), Ca on P (5+), Ca on P (4+), Ga on Ca (+), Ga on P (2+), Ga on P (+), P on Ca (3+), P on Ca (2+), P on Ga (4+), P on Ga (3+) and the Ga₂ vacancy (2−) are left out, since each doesn't hold that charge here, and takes electrons from the valence band or from distant atoms. The Ga₂ vacancy (6−), the Ga₂ vacancy (5−), interstitial Ga (−), interstitial P (2−), Ca on Ga (3−), Ca on Ga (2−), Ca on P (3−), Ga on Ca (3−), Ga on Ca (2−), Ga on P (4−), Ga on P (3−), P on Ca (4−), P on Ga (4−) and P on Ga (3−) are left out, since each doesn't hold that charge here, and gives electrons to the conduction band or to distant atoms. Whether a defect holds a charge was tested only in PBEsol or r²SCAN, so a state that is left out might be held with the Fermi level between r²SCAN's band edge and HSE06's. The p-type limit lies beyond r²SCAN's own band edge, so such a state could pin the Fermi level sooner. A hole or an electron in a wide orbital that is made of a band's own states is taken to move with that band's edge from r²SCAN to HSE06. The formation energies above include that change, which is 0.15 eV for interstitial Ca (+, spin 1/2). Far inside a band, a charge state that wasn't calculated can form first. So may one that the defect doesn't hold at the band's edge. Such a limit can therefore be too hopeful, by up to about 1 eV.", "The remaining notes are on the crystal's structure and ground state.", "In r²SCAN, a gap as narrow as this crystal's is often half the real one, or less."]}, "run_times": {"this_property": ["Our DFT code, r²SCAN single point (10 atoms, 72 k-points): 7 s on 4 vCPUs (Intel Xeon Platinum 8488C).", "Our DFT code, HSE06 single point with band energies (10 atoms, 98 k-points, bands at 1 k-point): 38 s on 16 vCPUs (Intel Xeon).", "Our DFT code, r²SCAN single point with band energies (10 atoms, 128 k-points, bands at 4 k-points): 11 s on 4 vCPUs (Intel Xeon Platinum 8259CL).", "Our DFT code, r²SCAN DFPT Γ-point phonons, permittivity and Born charges with their ground state (10 atoms, 128 k-points, 784-point k-mesh for the density and further k-points of its own for the field's response): 45 s on 16 vCPUs (AMD EPYC).", "pydefect, finite-size charge corrections, 156 runs: 2 to 5 s each on 4 vCPUs, summing to 7.8 min.", "Its runs, timed or not, include those on the perfect crystal, and any on an element, but not those behind its hull of competing phases."]}}